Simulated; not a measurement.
{"material": "ZrO2 with Al on 18.8% of the cation sites and compensating vacancies on 4.69% of the O sites, stress-free", "series": ["Fluorite oxides with 6 Al on cation sites and 3 anion vacancies, in a cell of 32 formula units, stress-free: the host changes", "ZrO2 with 2n Al on cation sites and n anion vacancies, in a cell of 32 formula units, stress-free: the number n changes", "ZrO2 with 6 X on cation sites and 3 anion vacancies, in a cell of 32 formula units, stress-free: the element X changes"], "method": "Plane-wave PAW DFT in our DFT code, with static nuclei, in a neutral periodic cell of 32 formula units, Zr26Al6O61. Structures were searched with the learned potential PET-MAD, which also proposed the steps, and relaxed on r²SCAN+rVV10's forces at the k-point (¼, ¼, ¼). Values in r²SCAN, PBEsol and LDA are each relaxed again in that functional, on its own lattice, and HSE06's are single points on the r²SCAN+rVV10 structures. Energies, gaps and charges are taken on four k-points that include Γ, after a search for lower electronic states, which also tries spin in the main method, and in the others if the gap is narrow. A gap is between the last filled and the first empty level there, a defect's included. The smooth cutoff is centred at 570 eV, or 510 eV in HSE06. The cell's edges are free and its angles held, but for the monoclinic phase's own. The polar phase's long axis is a, its polar and spacer layers alternate along b, and its polar axis is c. Space groups are those of the pure oxides. Each phase was tested for a plateau by relaxing its atoms further, towards 0.001 eV/Å, and then its cell if they moved, and any fall of over 0.5 meV per formula unit was kept. The cations are in one fixed quasi-random arrangement. Coordinations are Hoppe's effective ones, with their weighted bond lengths. PET-MAD tried each compensating vacancy or guest anion on each site in turn, separately in each stress-free phase. With several such vacancies that reaches only a few of their arrangements, so a phase's lowest one may lie several to tens of meV per formula unit under the one that is given. The search for the tetragonal phase leans against forms in which Hf and Zr lose their eighth bond, and of two searches for a sevenfold phase, one that keeps it whole is preferred to one that half collapses. Two cells' levels are lined up by the mean electrostatic potential at their O atoms. There is no vibrational, surface or interface energy.", "known_errors": ["The checks against measurements give mean differences, for r²SCAN+rVV10 unless another method is named. Our marks were set beforehand. A value's is in brackets, and changes between compositions or stresses have to be within 50% of their size, with 80% going the right way.", "The polar phase's lattice constants, against measured ones of HfO2 with Ce, Y or Zr and of ZrO2: 0.6% off on 16 values (mark 1%). This met our marks.", "The HSE06 gap, against a film of Hf0.5Zr0.5O2: 6% too high on 1 value (mark 10%). This met our marks.", "The tetragonal phase's energy over the monoclinic's at 0 K, against the heats of that change in hot HfO2 and ZrO2: 28% too high on 2 values (mark 30%); the change is 98% off. This missed our marks.", "Whether the dopants with which one lab found a high remanent polarisation (Y, La, Sr, Ba, Nd, Sm and Er) favour polar over monoclinic HfO2, at 6.25%, more than those with a low one (Al, Ga, In, Mg, Co and Ni): 42 of 42 pairs go the right way. This met our marks. The order within either group wasn't tested.", "Which way HfO2's phases move with more Y, Sr, Ba, Mg or Ce, against experiment: 5 of 6 go the right way. This met our marks. The wrong one is Mg's.", "Other dopants weren't checked, nor the effects of vacancies or strain.", "VASP's r²SCAN+rVV10 differs by 6% on 23 energies (of 36 meV per formula unit on average).", "In undoped crystals, on 33 energies (of 47 meV per formula unit on average), the differences from the RPA are 6% for r²SCAN+rVV10, 33% for r²SCAN, 13% for PBEsol, 35% for LDA and 50% for HSE06.", "A doped cell's stress-free phases are searched twice, the second time harder. So a lower form may remain.", "Another quasi-random arrangement of the dopants changed 84 energies between phases by 24% on average, and 28 meV per formula unit at most."], "doubts": ["Some of these results are doubtful; see the notes after them."], "energy_over_the_polar_phase_meV_per_formula_unit": {"monoclinic (P2₁/c)": {"r²SCAN+rVV10": -66.4, "r²SCAN": -76.8, "PBEsol": -72.6, "LDA": -63.8, "HSE06": -87.3, "methods_agree_on_the_sign": "yes"}, "antipolar orthorhombic (Pbca)": {"r²SCAN+rVV10": -12.2, "r²SCAN": -6.1, "PBEsol": -9.1, "LDA": -14.0, "HSE06": -2.5, "methods_agree_on_the_sign": "yes"}, "tetragonal (P4₂/nmc)": {"r²SCAN+rVV10": -86.1, "r²SCAN": -84.4, "PBEsol": -81.5, "LDA": -89.0, "HSE06": -85.0, "methods_agree_on_the_sign": "yes"}}, "lowest_of_these": {"r²SCAN+rVV10": "tetragonal", "r²SCAN": "tetragonal", "PBEsol": "tetragonal", "LDA": "tetragonal", "HSE06": "monoclinic"}, "r²SCAN+rVV10_over_the_polar_phase_in_two_other_quasi_random_arrangements_searched_once_meV_per_formula_unit": [{"monoclinic": -119.7, "antipolar": -65.3, "tetragonal": -144.2}, {"monoclinic": -46.5, "antipolar": -3.6, "tetragonal": -86.4}], "changes": {"from": "ZrO2, stress-free", "the monoclinic (P2₁/c) phase's energy over the polar phase's, in meV per formula unit": {"r²SCAN+rVV10": -32.2, "r²SCAN": -26.4, "PBEsol": -19.9, "LDA": -24.3, "HSE06": -24.6, "methods_agree_on_the_sign": "yes"}, "the antipolar orthorhombic (Pbca) phase's energy over the polar phase's, in meV per formula unit": {"r²SCAN+rVV10": 1.6, "r²SCAN": 3.9, "PBEsol": 2.1, "LDA": -0.8, "HSE06": 4.9, "methods_agree_on_the_sign": "too close to tell"}, "the tetragonal (P4₂/nmc) phase's energy over the polar phase's, in meV per formula unit": {"r²SCAN+rVV10": -112.9, "r²SCAN": -114.8, "PBEsol": -107.5, "LDA": -99.1, "HSE06": -116.7, "methods_agree_on_the_sign": "yes"}, "the polar phase's gap, in eV": {"r²SCAN+rVV10": -0.37, "r²SCAN": -0.35, "PBEsol": -0.27, "LDA": -0.32, "HSE06": -0.37, "methods_agree_on_the_sign": "yes"}, "the polar phase's last filled and first empty levels, in eV": {"HSE06": [0.01, -0.35]}}, "phases": {"polar orthorhombic (Pca2₁)": {"search": "PET-MAD relaxed 547 starts, of which 33 kept this phase, and r²SCAN+rVV10 refined 8.", "r²SCAN+rVV10": {"a_b_c_A": [5.209, 5.01, 5.052], "volume_per_cation_site_A3": 32.96, "by_element": {"Al": {"coordination": 4.6, "bond_A": 1.855, "bader_charge_e": 2.59}, "Zr": {"coordination": 6.4, "bond_A": 2.13, "bader_charge_e": 2.68}, "O": {"coordination": 3.0, "bond_A": 2.065, "bader_charge_e": -1.4}}, "mean_anion_shifts_from_fluorite_A": {"tetragonal_along_a": 0.326, "polar_along_c": 0.178, "antipolar_along_c": 0.202}, "rms_shift_from_the_pure_phase_A": 0.33}, "r²SCAN": {"a_b_c_A": [5.231, 5.018, 5.064]}, "PBEsol": {"a_b_c_A": [5.208, 4.986, 5.048]}, "LDA": {"a_b_c_A": [5.137, 4.973, 5.002]}, "gap_eV": {"r²SCAN+rVV10": 4.03, "r²SCAN": 4.05, "PBEsol": 3.6, "LDA": 3.58, "HSE06": 5.15}, "lowest_sites_found": [{"what": "anion vacancy", "bonded_sites": ["Al", "Al", "Zr"], "nearest_dopant_A": 2.0, "nearest_vacancy_A": 4.1}, {"what": "anion vacancy", "bonded_sites": ["Al", "Zr", "Zr", "Zr"], "nearest_dopant_A": 2.2, "nearest_vacancy_A": 3.1}, {"what": "anion vacancy", "bonded_sites": ["Al", "Zr", "Zr"], "nearest_dopant_A": 2.1, "nearest_vacancy_A": 3.1}]}, "monoclinic (P2₁/c)": {"search": "PET-MAD relaxed 275 starts, of which 232 kept this phase, and r²SCAN+rVV10 refined 13.", "r²SCAN+rVV10": {"a_b_c_A": [5.247, 5.063, 5.13], "angles_deg": [90.0, 90.0, 98.2], "volume_per_cation_site_A3": 33.72, "by_element": {"Al": {"coordination": 4.7, "bond_A": 1.863, "bader_charge_e": 2.59}, "Zr": {"coordination": 6.4, "bond_A": 2.126, "bader_charge_e": 2.68}, "O": {"coordination": 3.0, "bond_A": 2.062, "bader_charge_e": -1.4}}}, "r²SCAN": {"a_b_c_A": [5.265, 5.078, 5.142], "angles_deg": [90.0, 90.0, 98.3]}, "PBEsol": {"a_b_c_A": [5.235, 5.057, 5.127], "angles_deg": [90.0, 90.0, 98.6]}, "LDA": {"a_b_c_A": [5.187, 5.017, 5.088], "angles_deg": [90.0, 90.0, 98.5]}, "gap_eV": {"r²SCAN+rVV10": 4.08, "r²SCAN": 4.13, "PBEsol": 3.61, "LDA": 3.58, "HSE06": 5.2}, "last_filled_and_first_empty_levels'_shifts_from_the_polar_phase_eV": {"HSE06": [0.01, 0.06]}, "lowest_sites_found": [{"what": "anion vacancy", "bonded_sites": ["Al", "Al", "Zr"], "nearest_dopant_A": 2.0, "nearest_vacancy_A": 2.8}, {"what": "anion vacancy", "bonded_sites": ["Al", "Al", "Zr"], "nearest_dopant_A": 2.1, "nearest_vacancy_A": 2.8}, {"what": "anion vacancy", "bonded_sites": ["Al", "Zr", "Zr"], "nearest_dopant_A": 2.1, "nearest_vacancy_A": 5.4}]}, "antipolar orthorhombic (Pbca)": {"search": "PET-MAD relaxed 427 starts, of which 199 kept this phase, and r²SCAN+rVV10 refined 13.", "r²SCAN+rVV10": {"a_b_c_A": [5.164, 4.999, 5.036], "volume_per_cation_site_A3": 32.5, "by_element": {"Al": {"coordination": 5.0, "bond_A": 1.888, "bader_charge_e": 2.59}, "Zr": {"coordination": 6.5, "bond_A": 2.136, "bader_charge_e": 2.68}, "O": {"coordination": 3.1, "bond_A": 2.072, "bader_charge_e": -1.4}}}, "r²SCAN": {"a_b_c_A": [5.176, 5.013, 5.049]}, "PBEsol": {"a_b_c_A": [5.155, 4.992, 5.027]}, "LDA": {"a_b_c_A": [5.106, 4.958, 4.986]}, "gap_eV": {"r²SCAN+rVV10": 4.02, "r²SCAN": 4.05, "PBEsol": 3.53, "LDA": 3.57, "HSE06": 5.14}, "last_filled_and_first_empty_levels'_shifts_from_the_polar_phase_eV": {"HSE06": [0.08, 0.06]}, "lowest_sites_found": [{"what": "anion vacancy", "bonded_sites": ["Al", "Al", "Zr"], "nearest_dopant_A": 2.0, "nearest_vacancy_A": 2.8}, {"what": "anion vacancy", "bonded_sites": ["Al", "Al", "Zr"], "nearest_dopant_A": 2.0, "nearest_vacancy_A": 2.8}, {"what": "anion vacancy", "bonded_sites": ["Al", "Al", "Zr", "Zr"], "nearest_dopant_A": 2.2, "nearest_vacancy_A": 3.7}]}, "tetragonal (P4₂/nmc)": {"search": "PET-MAD relaxed 291 starts, of which 232 kept this phase, and r²SCAN+rVV10 refined 8.", "r²SCAN+rVV10": {"a_b_c_A": [5.167, 5.012, 5.063], "volume_per_cation_site_A3": 32.78, "by_element": {"Al": {"coordination": 4.6, "bond_A": 1.85, "bader_charge_e": 2.59}, "Zr": {"coordination": 6.5, "bond_A": 2.137, "bader_charge_e": 2.68}, "O": {"coordination": 3.0, "bond_A": 2.068, "bader_charge_e": -1.4}}, "rms_shift_from_the_pure_phase_A": 0.4, "share_of_Hf_and_Zr_with_eight_bonds_of_those_that_vacancies_allow": 0.55}, "r²SCAN": {"a_b_c_A": [5.188, 5.022, 5.075]}, "PBEsol": {"a_b_c_A": [5.154, 5.005, 5.058]}, "LDA": {"a_b_c_A": [5.1, 4.968, 5.017]}, "gap_eV": {"r²SCAN+rVV10": 4.06, "r²SCAN": 4.07, "PBEsol": 3.62, "LDA": 3.65, "HSE06": 5.21}, "last_filled_and_first_empty_levels'_shifts_from_the_polar_phase_eV": {"HSE06": [-0.02, 0.04]}, "lowest_sites_found": [{"what": "anion vacancy", "bonded_sites": ["Al", "Al", "Al", "Zr"], "nearest_dopant_A": 2.1, "nearest_vacancy_A": 3.6}, {"what": "anion vacancy", "bonded_sites": ["Al", "Zr", "Zr", "Zr"], "nearest_dopant_A": 2.4, "nearest_vacancy_A": 3.6}, {"what": "anion vacancy", "bonded_sites": ["Al", "Zr", "Zr", "Zr"], "nearest_dopant_A": 2.4, "nearest_vacancy_A": 5.6}]}, "non-polar orthorhombic (Pbcn)": {"search": "PET-MAD relaxed 507 starts, of which 0 kept this phase, and r²SCAN+rVV10 refined 2.", "not_found": "In r²SCAN+rVV10 it relaxed to a structure nearer to the tetragonal phase. It ended 0.44 Å rms from the pure tetragonal phase, with 7 atoms over 0.7 Å from its sites, and 22% of the way to the polar phase. That end lies at -43.5 meV per formula unit from the polar phase."}}, "r²SCAN+rVV10_structure_of_the_polar_phase": {"cell_A": [[10.418, 0.0, 0.0], [0.0, 10.019, 0.0], [0.0, 0.0, 10.103]], "fractional_positions": {"Al": "0.0187 0.9860 0.0240; 0.1931 0.5179 0.2724; 0.4972 0.2549 0.2729; 0.5478 0.4651 0.4835; 0.5095 0.7441 0.7465; 0.7299 0.4830 0.2582", "Zr": "0.0198 0.0044 0.4930; 0.9862 0.2387 0.2317; 0.9794 0.2451 0.7454; 0.0255 0.5172 0.9934; 0.9971 0.4981 0.5051; 0.9868 0.7411 0.2494; 0.9835 0.7581 0.7487; 0.2423 0.0265 0.2479; 0.2304 0.0352 0.7653; 0.2555 0.2605 0.0054; 0.2683 0.2519 0.4988; 0.2335 0.5202 0.7396; 0.2489 0.7747 0.0163; 0.2597 0.7286 0.4815; 0.5108 0.9841 0.9886; 0.5118 0.0054 0.4988; 0.4899 0.2553 0.7537; 0.5340 0.5002 0.0160; 0.4931 0.7259 0.2540; 0.7298 0.0047 0.2377; 0.7310 0.0085 0.7430; 0.7623 0.2370 0.9975; 0.7704 0.2321 0.4867; 0.7330 0.5173 0.7439; 0.7654 0.7444 0.0095; 0.7554 0.7337 0.4915", "O": "0.1278 0.1272 0.1070; 0.1151 0.1424 0.3649; 0.1322 0.1491 0.6168; 0.1333 0.1816 0.8599; 0.1163 0.3888 0.1648; 0.1823 0.4114 0.4222; 0.0719 0.4154 0.6801; 0.1997 0.4374 0.9231; 0.1533 0.6349 0.1347; 0.0931 0.6270 0.3764; 0.1274 0.6455 0.6165; 0.1271 0.6643 0.8737; 0.0945 0.8857 0.1540; 0.1755 0.8930 0.4022; 0.1019 0.9032 0.6630; 0.1596 0.9320 0.9223; 0.3618 0.2027 0.1727; 0.3605 0.0962 0.3976; 0.3868 0.1073 0.6452; 0.3633 0.1128 0.9077; 0.4371 0.3478 0.4159; 0.3224 0.3539 0.6705; 0.4260 0.3624 0.9210; 0.4069 0.6409 0.0823; 0.3302 0.6149 0.3316; 0.3709 0.6616 0.6614; 0.3553 0.9050 0.1335; 0.4210 0.8370 0.4198; 0.4028 0.8348 0.8747; 0.6308 0.1207 0.1083; 0.6084 0.1421 0.3593; 0.6364 0.1417 0.6143; 0.6049 0.1346 0.8669; 0.5719 0.3863 0.1810; 0.6894 0.3964 0.4120; 0.5701 0.4118 0.6520; 0.6795 0.3961 0.9055; 0.6632 0.6126 0.1436; 0.5845 0.6171 0.3938; 0.6377 0.6575 0.6372; 0.5986 0.6412 0.8767; 0.5912 0.8687 0.1453; 0.6666 0.8954 0.4062; 0.5588 0.8996 0.6679; 0.6702 0.8952 0.9064; 0.8914 0.0961 0.1064; 0.8665 0.0983 0.3602; 0.8881 0.1057 0.6142; 0.8523 0.1253 0.8571; 0.8248 0.3499 0.1727; 0.9389 0.3319 0.4131; 0.8281 0.3565 0.6530; 0.9387 0.3489 0.9279; 0.9085 0.6187 0.1134; 0.8416 0.5960 0.3603; 0.8813 0.6156 0.6214; 0.8650 0.6173 0.8706; 0.8324 0.8469 0.1732; 0.9267 0.8377 0.4253; 0.8272 0.8530 0.6634; 0.9255 0.8624 0.9253"}}, "notes_on_the_results": {"doubts": ["The cell that is listed as the polar phase is strongly distorted, and lies 33% of the way to the tetragonal phase. The other energies count from it.", "The cell that is listed as tetragonal is so only on average. It has distorted with the cell's own period, and only 55% of the Hf and Zr that could have eight bonds keep them. An undistorted tetragonal phase would lie higher."]}, "run_times": ["one phase's search with PET-MAD, and its r²SCAN+rVV10 relaxations in our DFT code, 18 runs (93 atoms): 776 to 6,336 s each on 8 vCPUs (AMD EPYC).", "tighter r²SCAN+rVV10 relaxations of the phases in our DFT code, 12 runs (93 atoms): 52 to 88 s each on 8 vCPUs (AMD EPYC).", "one phase's search with PET-MAD, and its r²SCAN+rVV10 relaxations in our DFT code, 2 runs (93 atoms): 2,075 to 2,170 s each on 4 vCPUs (AMD EPYC).", "r²SCAN+rVV10 single points in our DFT code, with a search for lower electronic states and Bader charges (93 atoms): 412 s on 16 vCPUs (AMD EPYC).", "the phases, bands and saddle relaxed again in r²SCAN, in our DFT code, with steps from PET-MAD (93 atoms): 144 s on 8 vCPUs (AMD EPYC).", "tighter r²SCAN relaxations of the phases in our DFT code (93 atoms): 579 s on 8 vCPUs (Intel Xeon).", "r²SCAN single points in our DFT code, with a search for lower electronic states (93 atoms): 136 s on 16 vCPUs (AMD EPYC).", "the phases, bands and saddle relaxed again in PBEsol, in our DFT code, with steps from PET-MAD (93 atoms): 187 s on 8 vCPUs (AMD EPYC).", "tighter PBEsol relaxations of the phases in our DFT code (93 atoms): 103 s on 8 vCPUs (AMD EPYC).", "PBEsol single points in our DFT code, with a search for lower electronic states (93 atoms): 40 s on 16 vCPUs (AMD EPYC).", "the phases, bands and saddle relaxed again in LDA, in our DFT code, with steps from PET-MAD (93 atoms): 168 s on 8 vCPUs (AMD EPYC).", "tighter LDA relaxations of the phases in our DFT code (93 atoms): 122 s on 8 vCPUs (AMD EPYC).", "LDA single points in our DFT code, with a search for lower electronic states (93 atoms): 35 s on 16 vCPUs (AMD EPYC).", "HSE06 single points in our DFT code, with a search for lower electronic states (93 atoms): 36 s on one H200.", "r²SCAN+rVV10 single points in our DFT code, with a search for lower electronic states, 2 runs (93 atoms): 65 to 67 s each on 16 vCPUs (AMD EPYC)."]}